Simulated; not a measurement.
{"formula": "CoNiB", "space_group": "Fmmm", "property": "relaxed structure and formation energy", "method": {"name": "r²SCAN", "program": "dft", "known_error": "On magnetic metals in our tests, it missed measured formation enthalpies by 0.08 eV per atom and volumes by 2% on average. Its competing phases and elements may have used any of our builds. Put on one zero, their energies agreed within 0.13 meV per atom in nine of ten, but about one magnetic run in fifty ended in another state."}, "notes": ["A learned potential took the relaxation's first steps, and DFT finished it. No distortion of lower symmetry was looked for, except any that an order of spins or orbitals brings, so the crystal may be unstable against one.", "The hull is built from a list of measured and predicted phases of these elements, in the same method. Most of those were relaxed by a learned potential and then loosely by DFT, which in a few left the potential's cell as it was.", "In our tests the cohesive energies of 22 transition metals missed by 0.4 eV per atom on average, and a compound carries its elements' errors in proportion.", "The states at the Fermi level are averaged over about 0.1 eV.", "Our list of phases has no other structure of this formula, so none was compared.", "r²SCAN puts the magnetic metals Cr, Fe and Co too low in energy beside many of their compounds, so one that has been made can seem unstable, most of all where that element is among its competing phases. In our tests, the formation energies of CoSb, Co₂P, Zr₂Co, HfCo₂, FeGe, FeSi and Cr₃Si lay about 0.1 to 0.2 eV per atom above measured ones, but those of Pt's alloys with Cr or Fe (CrPt₃, FePt, FePt₃ and Fe₃Pt) lay about as far below.", "r²SCAN can give a metal moments that are too large, or that the real one lacks, and can choose the wrong order."], "structure": {"cell": {"a": 4.196, "b": 7.092, "c": 6.925}, "sites": [["Co", "8i", 0, 0, 0.169], ["Ni", "8h", 0, 0.3329, 0], ["B", "8f", 0.25, 0.25, 0.25]], "relaxed_in": "r²SCAN", "before_relaxation": {"source": "a calculated one, made by putting other elements into a structure from the Materials Project or the Crystallography Open Database and relaxing it with the learned potential PET-OMat", "space_group": "Fmmm", "cell": {"a": 4.217, "b": 7.01, "c": 7.017}, "sites": [["Co", "8i", 0, 0, 0.1681], ["Ni", "8h", 0, 0.3318, 0], ["B", "8f", 0.25, 0.25, 0.25]]}}, "values": {"formation_energy_eV_per_atom": -0.22, "energy_above_hull_meV_per_atom": 20, "cohesive_energy_eV_per_atom": 5.41, "band_gap_eV": 0.0, "states_at_fermi_level_per_eV_per_atom": 0.54, "unenhanced_sommerfeld_coefficient_mJ_per_K2_per_mol_of_atoms": 1.27, "density_g_per_cm3": 8.28, "volume_Å3_per_atom": 8.59, "magnetic_order": "antiferromagnetic", "kind_of_order_is_decided_in_this_method": true, "net_moment_μB_per_formula_unit": 0.0, "dimensions_of_bonding": 3, "is_polar": false, "nearest_neighbours_Å": {"B–B": 2.1, "Ni–B": 2.11, "Co–B": 2.14}, "neighbours": {"Co": "4 B at 2.14 Å, 3 Co (1 at 2.34 and 2 at 2.38 Å) and 8 Ni (2 at 2.58, 2 at 2.63 and 4 at 2.68 Å)", "Ni": "4 B at 2.11 Å, 3 Ni (1 at 2.37 and 2 at 2.40 Å) and 8 Co (2 at 2.58, 2 at 2.63 and 4 at 2.68 Å)", "B": "2 B at 2.10 Å, 4 Ni at 2.11 Å and 4 Co at 2.14 Å"}, "lowest_mixture_of_other_formulas": [{"formula": "Ni2B", "space_group": "I4/mcm", "share_of_atoms": 0.5, "formation_energy_eV_per_atom": -0.288, "structure_is_from": "the Materials Project"}, {"formula": "CoB", "space_group": "Pnma", "share_of_atoms": 0.333, "formation_energy_eV_per_atom": -0.287, "structure_is_from": "the Materials Project"}, {"formula": "Co", "share_of_atoms": 0.167}], "energy_above_that_mixture_meV_per_atom": 20}, "notes_on_the_results": {"notes": ["The formation energy is relative to ferromagnetic fcc Co (lower in r²SCAN than its usual form), ferromagnetic fcc Ni and α-rhombohedral B.", "The relaxed crystal is itself among the listed phases, one from Alexandria."]}, "run_times": {"relaxation_and_ground_state": ["The learned potential PET-OMat, first guess at the structure, which DFT may not use (6 atoms): 9 s on 4 vCPUs (AMD EPYC).", "r²SCAN single point, 9 runs: from 8 s (6 atoms, 864 k-points, light settings) to 33 s (6 atoms, 12×12×12 k-mesh, spin-polarised) on 4 vCPUs (AMD EPYC), summing to 2.8 min.", "r²SCAN single point, 5 runs (spin-polarised): from 9 s (12 atoms, 800 k-points) to 21 s (24 atoms, 216 k-points, light settings) on 16 vCPUs (AMD EPYC), summing to 69 s.", "r²SCAN relaxation, 3 runs (spin-polarised): from 14 s (12 atoms, 360 k-points, 6 steps) to 21 s (6 atoms, 9×9×9 k-mesh, 11 steps) on 16 vCPUs, summing to 55 s.", "r²SCAN single point, 2 runs (12 atoms, 432 k-points, spin-polarised, light settings): 34 s to 3.7 min each on 4 vCPUs (AMD EPYC).", "r²SCAN single point with band energies (12 atoms, 864 k-points, bands at 333 k-points, spin-polarised): 23 s on 16 vCPUs (AMD EPYC).", "Together these used 68 vCPU-minutes."]}}